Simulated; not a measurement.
{"formula": "Mn2AlCr3Se8", "space_group": "R-3m", "property": "surface energy and band edges", "of": {"face": "(0 1 -1 2)", "terminations": ["half a plane of Mn, with 2 Se at 1.21 Å and AlCr at 1.33 Å beneath it as cut", "half a plane of Mn, with 2 Se at 1.23 Å and 2 Cr at 1.34 Å beneath it as cut"]}, "method": {"name": "r²SCAN on a slab, with HSE06 for the band edges that are marked so", "program": "dft", "known_error": "Magnets with a gap are untested, and on ten faces of other crystals ionisation energies were on average 0.8 eV too low in r²SCAN and 0.4 eV off in HSE06, and up to 1.7 and 1.1 too low."}, "notes": ["The slab was started in the crystal's magnetic order, and no other was tried at the face.", "The band edges are the crystal's own, and leave out the face's states in the gap, which either side may hold.", "The moments are sizes, for each element's outermost atoms, however deep those lie. Each is within a sphere whose radius is about 0.4 of its atom's shortest bond, so a change in that bond at the face changes the value by that alone.", "The cut leaves half of one plane on each side, and a face that ends in a whole plane can have very different values.", "The cut breaks 5.3 Cr–Se (2.56 Å), 3.5 Mn–Se (2.51 Å) and 1.8 Al–Se (2.55 Å) bonds per nm², for the two new faces together.", "The slab's two sides differ, so its energy and stress are their means, and any pair of numbers is in the order of the terminations.", "The slab's atoms weren't shaken in DFT, so any distortion that orders the orbitals at the face may have been missed. In our tests with a U on six faces whose ions have a choice of orbitals, shaking lowered two surface energies, by 12 and 23%.", "The slab is bare and stoichiometric. A learned potential (PET-OMat) chose its cut and starting positions, from which r²SCAN relaxed it, with its middle held. A reconstruction may have been missed.", "The remaining notes are on the crystal's structure and ground state.", "r²SCAN can choose the wrong magnetic order, or give one to a crystal that really has none."], "caution": "Some of these results are doubtful; see the notes after them.", "structure": {"cell": {"a": 7.558, "c": 18.407}, "sites": [["Mn", "6c", 0, 0, 0.3757], ["Al", "3a", 0, 0, 0], ["Cr", "9d", 0.5, 0, 0.5], ["Se", "6c", 0, 0, 0.2395], ["Se", "18h", 0.1523, 0.8477, 0.0868]], "relaxed_in": "r²SCAN", "starting_structure": "a calculated one, made by putting other elements into a structure from the Materials Project or the Crystallography Open Database and relaxing it with the learned potential PET-OMat", "slab": {"atoms": 84, "thickness_A": 16.0, "surface_cell": {"a": 7.56, "b": 15.06, "gamma": 90.0}}}, "values": {"mean_surface_energy_J_per_m2": 0.64, "ionisation_energy_eV": [5.48, 5.71], "electron_affinity_eV": [4.82, 5.06], "ionisation_energy_hse06_eV": [5.76, 6.04], "electron_affinity_hse06_eV": [4.61, 4.89], "filled_surface_states_above_valence_top_eV": 0.42, "mean_tensile_surface_stress_averaged_over_directions_N_per_m": 0.5, "outer_atoms_move_out_from_slab_middle_A": [{"Mn": -1.32}, {"Mn": -1.97}], "moment_within_spheres_of_topmost_atoms_μB": [{"Mn": 4.34, "Cr": 3.0}, {"Mn": 4.06, "Cr": 3.0}], "their_moment_within_spheres_in_the_crystal_μB": [{"Mn": 4.24, "Cr": 3.05}, {"Mn": 4.24, "Cr": 3.05}]}, "ground_state": {"method": "r²SCAN", "program": "dft", "energy_above_hull_meV_per_atom": 7, "magnetic_order": "ferromagnetic"}, "notes_on_the_results": {"notes": ["Relaxing forms new Mn–Se bonds of 2.67 Å in place of severed ones.", "It moves Mn atoms by up to 2.0 Å, so the values are of a face that has rearranged, and may no longer end as it was cut.", "The surface stress isn't converged with thickness: a thinner slab gives 0.8 N/m.", "Another cut of this face, which the learned potential puts about as low or lower, wasn't calculated to the end or failed a check.", "The remaining notes are on the crystal's structure and ground state.", "The gap depends on the magnetic order: on the k-points of the final runs in r²SCAN, an order with opposed spins at +2.7 meV per Mn or Cr atom has a gap about 0.4 eV wider than the given order's.", "Without a U, the gap in r²SCAN of a compound with moments on an open d shell can be several times too narrow."]}, "run_times": {"this_property": ["The learned potential PET-OMat, first guess at the structure, which DFT may not use (14 atoms): 14 s on 4 vCPUs (AMD EPYC).", "The learned potential PET-OMat, screening and relaxations of candidate slabs, 3 runs (at most 96 atoms): from 91 s (1 face) to 5.2 min (13 faces) on 16 vCPUs (AMD EPYC), summing to 9.8 min.", "r²SCAN single point, 21 runs (spin-polarised): from 41 s (14 atoms, 704 k-points) to 22 min (84 atoms, 32 k-points, cell with vacuum) on 16 vCPUs, summing to 1.9 h.", "r²SCAN single point, 2 runs (14 atoms, spin-polarised): 60 s (96 k-points) and 2.1 min (112 k-points) on 4 vCPUs (Intel Xeon).", "r²SCAN relaxation in a fixed cell, 8 runs (spin-polarised, cell with vacuum): from 3.2 min (56 atoms, 6 k-points, 6 steps) to 8.2 min (84 atoms, 15 k-points, 6 steps) on 16 vCPUs (Intel Xeon), summing to 42 min.", "r²SCAN single point with band energies (84 atoms, 8 k-points, bands at 14 k-points, spin-polarised, cell with vacuum): 16 min on 16 vCPUs (Intel Xeon).", "r²SCAN single point with band energies, 2 runs (14 atoms, bands at 1 k-point, spin-polarised): 16 s (3×3×3 k-mesh) and 30 s (4×4×4 k-mesh) on 4 vCPUs (Intel Xeon).", "HSE06 single point with band energies, 2 runs (14 atoms, 3×3×3 k-mesh, bands at 4 k-points, spin-polarised): 79 to 91 s each on 16 vCPUs (Intel Xeon).", "PBEsol+U single point, 6 runs (14 atoms, 2×2×2 k-mesh, spin-polarised): 5 to 8 s each on 4 vCPUs, summing to 44 s.", "PBEsol+U search for the lowest filling of the orbitals (14 atoms, 2×2×2 k-mesh, spin-polarised, light settings): 33 s on 4 vCPUs (AMD EPYC).", "HSE06 single point, 3 runs (56 atoms, 6 k-points, spin-polarised, cell with vacuum): 14 to 34 min each on 16 vCPUs, summing to 68 min.", "Together these used 68 vCPU-hours.", "These runs were for 5 cuts of its faces together."]}}